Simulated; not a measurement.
{"formula": "YbAg2Se2", "space_group": "P-3m1", "property": "orbital make-up of the electronic states", "method": {"name": "r²SCAN, with Löwdin's projections of the states", "program": "our DFT code", "known_error": "In our tests on 61 crystals, our DFT code and VASP agreed within 0.05 eV on a centre and 1 point on a share nine times in ten, but another choice of orbitals often changes a share by 10 to 60% of itself, and typically moves a centre by 0.1 eV, or by 0.3 for an early metal's d and 0.7 for a metal's p."}, "notes": ["Our DFT code projects the states on free atoms' orbitals, made orthogonal by Löwdin's method, and our own script averages over energy, so counts and shares are approximate.", "A shell's centre is the mean energy of the middle 80% of its filled states, over all its element's atoms, and its marks are the means around their 10% and 90% points. Its count includes its share of the bonds, so a formally empty shell has one too.", "Energies are from the Fermi level, and states are counted down to −12 eV, or −17 for Yb 5d and Se 4p. A shell may have gaps between its marks, so its centre is a mean and needn't be a level. Weight in a distant band can pull a mark far out, and the centre too.", "Densities of states are of both spins, and are converged to about 5%, except beside narrow peaks and in dips. Those at the Fermi level are averaged over about 0.1 eV, so beside a steep edge they take in its tail.", "The rest of the states lies in shells that aren't named, such as most elements' outer s, or in no orbital, as between the atoms. Most metals' empty p shells aren't projected on, so their neighbours' counts and shares take in part of that weight.", "The d shell of Yb is wide enough to take in part of the neighbours' states, so its weight in the filled states and at the Fermi level can be too high.", "These states are calculated without spin–orbit coupling, which would split Se 4p and Yb 4f.", "The remaining notes are on the crystal's structure and ground state.", "r²SCAN binds trivalent Yb too weakly, by about 0.6 eV for each Yb atom beyond its usual error, and divalent YbCl₂ by 0.4, in our tests against measurement."], "caution": "Some of these results are doubtful; see the notes after them.", "values": {"filled_shells": {"Ag 4d": {"electrons_per_atom": 9.9, "centre_eV": -5.29, "lower_mark_eV": -6.3, "upper_mark_eV": -3.6}, "Yb 5d": {"electrons_per_atom": 1.6, "centre_eV": null, "lower_mark_eV": null, "upper_mark_eV": -2.7}, "Yb 4f": {"electrons_per_atom": 13.9, "centre_eV": -0.16, "lower_mark_eV": -0.2, "upper_mark_eV": -0.1}, "Se 4p": {"electrons_per_atom": 4.8, "centre_eV": -4.42, "lower_mark_eV": -6.5, "upper_mark_eV": -2.5}}, "states_at_the_fermi_level_per_eV_per_atom": 0.3, "mean_states_per_eV_per_atom_in_ranges_from_the_fermi_level": {"−1.5 to 0 eV": 1.87, "−0.3 to 0 eV": 9.3, "0 to 0.3 eV": 0.069, "0 to 1.5 eV": 0.26}, "shares_at_the_fermi_level_percent": {"Yb 4f": 97, "Se 4p": 2, "the rest": 1}, "states_at_the_fermi_level_per_eV_per_atom_of_its_element": {"Ag 4d": 0.002, "Yb 5d": 0.005, "Yb 4f": 1.47, "Se 4p": 0.013}}, "structure": {"cell": {"a": 4.313, "c": 7.106}, "sites": [["Ag", "2d", "1/3", "2/3", 0.3887], ["Yb", "1a", 0, 0, 0], ["Se", "2d", "1/3", "2/3", 0.7789]], "relaxed_in": "r²SCAN", "starting_structure": "a calculated one from the Open Quantum Materials Database"}, "ground_state": {"method": "r²SCAN", "program": "our DFT code", "energy_above_hull_meV_per_atom": 50, "magnetic_order": "none"}, "notes_on_the_results": {"notes": ["Part of Yb 5d lies far down, among the s bands, which pull its lower mark down to −14.5 eV, and can pull its centre too, which comes out at −6.49 eV, so neither is given as a value.", "Averaged over about 0.1 eV, the curve that gives the ranges' means has 2.039 at its own Fermi level, so the figures at the Fermi level depend much on how the states are smeared and sampled.", "Within 1.5 eV of the Fermi level the density of states, per eV and atom and averaged over about 0.1 eV, is highest (13.36) at −0.15 eV. It stays above half of that from −0.28 to −0.08 eV. Unaveraged, it is under 0.002, as in a gap or a very light band, from about −1.95 to −0.80 eV.", "The remaining notes are on the crystal's structure and ground state.", "r²SCAN puts ytterbium's filled 4f states too high, which often closes a gap. In that functional the crystal's electrons nearly fill whole bands, so the real one may well be a semiconductor.", "Spin–orbit coupling takes the ground state's density of states at the Fermi level from 0.30 to 1.74 per eV per atom. So large a change may come from a sharp peak, and is then unreliable."]}, "run_times": {"this_property": ["Our DFT code, r²SCAN single point with density of states (5 atoms, 500 k-points, 3,240-point k-mesh for the density of states): 23 s on 4 vCPUs (AMD EPYC)."]}}